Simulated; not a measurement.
{"formula": "CaAl4O7", "space_group": "C2/c", "property": "point defect", "of": {"defect": "Li on Ca's site"}, "method": {"name": "DD-RSH-CAM supercell at one k-point, with the atoms held where r²SCAN left them after a search in PBEsol, and corrected for its size", "program": "VASP 6.6.1, with our DFT code for the band gap and the permittivities, and pydefect 0.10.1 for the correction", "known_error": "Four deep acceptors' levels were 0.4 to 1.2 eV deeper than measured."}, "notes": ["Charges from +3 to −1 were calculated, in a supercell of 96 atoms whose images lie 10.4 Å apart. There, at one mean-value k-point, away from Γ, VASP relaxed 13 defect structures with PBEsol, and then, with r²SCAN, the best at each charge that the defect held. A relaxation stops, often at its first step in the second functional, once it is predicted to gain under 4 meV more in the first or 8 meV in the second, and that gain is counted. One that runs out of steps may have up to 50 meV left. The size correction (after Kumagai and Oba) uses a static permittivity of 6.2 to 13.5 by axis.", "Only the nearest neighbours are listed, so longer bonds may be left out.", "In our tests on nine oxides of Zn, Cd or main-group metals, DD-RSH-CAM's gap was always wider than the measured one, by 0.7 eV on average. So this gap may be too wide, and levels may lie nearer one edge or both than is given.", "The remaining notes are on the crystal's structure and ground state.", "The gap in r²SCAN is typically 20 to 30% too narrow, by our tests."], "caution": "Some of these results are doubtful; see the notes after them.", "structure": {"cell": {"a": 12.855, "b": 8.876, "c": 5.449, "beta": 106.51}, "sites": [["Ca", "4e", 0, 0.1937, 0.25], ["Al", "8f", 0.1204, 0.4405, 0.7442], ["Al", "8f", 0.1632, 0.0861, 0.8038], ["O", "4e", 0, 0.4681, 0.25], ["O", "8f", 0.1152, 0.0532, 0.0689], ["O", "8f", 0.1185, 0.2549, 0.6489], ["O", "8f", 0.1929, 0.4436, 0.0808]], "relaxed_in": "r²SCAN", "starting_structure": "a measured one from the Crystallography Open Database"}, "values": {"host_band_gap_eV": 8.29, "stable_charges": [0, -1], "transition_levels": [{"charges": "0/-1", "above_valence_band_eV": 2.51, "below_conduction_band_eV": 5.77}]}, "ground_state": {"method": "r²SCAN", "program": "our DFT code", "energy_above_hull_meV_per_atom": 3, "magnetic_order": "none"}, "notes_on_the_results": {"notes": ["VASP then ran DD-RSH-CAM on two of the defect's structures and on the perfect cell, with the atoms held. Those are the states that were stable in r²SCAN or might become so, and the hybrid hasn't tested any other charge. The valence-band top is the perfect cell's highest level, moved by r²SCAN's step from its k-point to the true top, and the gap of 8.3 eV is DD-RSH-CAM's by our DFT code. DD-RSH-CAM's share of exact exchange falls from 100% at short range to 37% at long range, which is the inverse of the crystal's electronic permittivity, and is half way between at 0.3 Å.", "As the Fermi level rises through the gap, the defect's charge goes from 0 to −1. (0/−1) lies 2.51 eV above the valence-band top and 5.77 eV below the conduction-band bottom. No positive state was found to be stable in the gap.", "Counting from the valence-band top, the study from r²SCAN's energies, in HSE06's gap of 5.8 eV, has (0/−1) at 0.92 eV. That puts (0/−1) 4.90 eV below HSE06's conduction-band bottom.", "At a charge of −1, it has 5 O at 2.22 to 2.39 Å, where Ca had 5 O at 2.34 to 2.44 Å. At a charge of 0, with one unpaired electron and 70% of the atoms' spin on one O, it has 5 O at 2.19 to 2.53 Å, where Ca had 5 O at 2.34 to 2.44 Å.", "At a charge of 0, DD-RSH-CAM leaves a force of 1.3 eV/Å, net of any in the perfect cell, on an atom, so that state might gain up to some tenths of an eV by relaxing."]}, "run_times": {"this_property": ["Our DFT code, r²SCAN DFPT permittivity and Born charges with their ground state (24 atoms, 36 k-points, further k-points of its own for the field's response): 15 s on 16 vCPUs (AMD EPYC).", "Our DFT code, RPA@r²SCAN dielectric matrix at one q-point with its ground state (24 atoms, 2 k-points, 1,243 empty bands, 150 eV screening cutoff): 21 s on 16 vCPUs (AMD EPYC).", "Our DFT code, DD-RSH-CAM single point (24 atoms, 30 k-points): 73 s on 16 vCPUs (AMD EPYC).", "Our DFT code, r²SCAN single point (24 atoms, 36 k-points): 13 s on 4 vCPUs (AMD EPYC).", "Our DFT code, HSE06 single point (24 atoms, 30 k-points): 58 s on 16 vCPUs (AMD EPYC).", "Our DFT code, r²SCAN single point with band energies (24 atoms, 60 k-points, bands at 4 k-points): 16 s on 4 vCPUs (AMD EPYC).", "Our DFT code, r²SCAN DFPT Γ-point phonons, permittivity and Born charges with their ground state (24 atoms, 36 k-points, further k-points of its own for the field's response): 36 s on 16 vCPUs (AMD EPYC).", "pydefect, finite-size charge corrections, 14 runs: 2 to 3 s each on 4 vCPUs, summing to 37 s.", "Its runs, timed or not, include those on the perfect crystal, and the semilocal search for the defect's structures."]}}